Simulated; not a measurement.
{"formula": "ZnRuSbO6", "space_group": "P4_2nm", "property": "effective masses", "method": {"name": "r²SCAN without spin–orbit coupling or phonons, as the bare bands' conductivity masses, averaged over each edge's carriers at 300 K", "program": "The DFT code and BoltzTraP2 26.3.1", "known_error": "We have no test on magnets or on bands as narrow as its holes', whose masses depend strongly on the functional, and whose real carriers often hop as small polarons."}, "notes": ["A carrier's mass is the harmonic mean over directions.", "The distance to the next band is the least at one k-point, among the states within 0.1 eV of the edge.", "Spin–orbit coupling on its heavy atoms can change the masses markedly.", "The moments are held in their order, which a real crystal may have lost at 300 K. Another order, even of nearly the same energy, can halve or double a heavy mass.", "The remaining notes are on the crystal's structure and ground state.", "The magnetic orders were compared without spin–orbit coupling, which is strong on Ru, and can change which is lowest.", "r²SCAN can choose the wrong magnetic order, or give one to a crystal that really has none."], "caution": "Some of these results are doubtful; see the notes after them.", "structure": {"cell": {"a": 4.646, "c": 9.203}, "sites": [["Zn", "2a", 0, 0, 0], ["Ru", "2a", 0, 0, 0.3325], ["Sb", "2a", 0, 0, 0.6696], ["O", "4c", 0.1876, 0.1876, 0.4984], ["O", "4c", 0.1974, 0.1974, 0.176], ["O", "4c", 0.202, 0.202, 0.829]], "relaxed_in": "r²SCAN", "starting_structure": "a calculated one from the Alexandria database"}, "values": {"electron_mass_mₑ": 2.3, "electron_masses_by_direction_mₑ": {"in the ab plane": 2.0, "along c": 3.2}, "electron_density_of_states_mass_mₑ": 2.8, "effective_density_of_conduction_states_at_300_K_per_cm3": 1.2e+20, "distance_to_the_next_conduction_band_of_its_spin_eV": 0.08, "hole_mass_mₑ": 6.9, "hole_masses_by_direction_mₑ": {"in the ab plane": 5.9, "along c": 10}, "hole_density_of_states_mass_mₑ": 11, "effective_density_of_valence_states_at_300_K_per_cm3": 8.6e+20, "distance_to_the_next_valence_band_of_its_spin_eV": 0.01}, "ground_state": {"method": "r²SCAN", "program": "dft", "energy_above_hull_meV_per_atom": 37, "magnetic_order": "antiferromagnetic"}, "notes_on_the_results": {"notes": ["The gap of these bands, 0.57 eV, is well under HSE06's, 1.85, but HSE06 can overstate the gaps of such compounds, so either may be the nearer.", "The real crystal may be a metal, without these band edges.", "The magnetic cell is twice as large as the crystal's primitive cell. That folds the bands, so the next band can be the same one, brought from another wavevector.", "The remaining notes are on the crystal's structure and ground state.", "Without a U, the gap in r²SCAN of a compound with moments on an open d shell can be several times too narrow."]}, "run_times": {"this_property": ["r²SCAN single point with band energies, 7 runs (36 atoms, 256 k-points, spin-polarised): from 68 s (bands at 2 k-points) to 5.3 min (bands at 320 k-points) on 16 vCPUs (AMD EPYC), summing to 19 min.", "BoltzTraP2, band interpolation and Boltzmann transport (36 atoms, 14 bands, 224 irreducible k-points): 8 s on 4 vCPUs (Intel Xeon).", "Together these used 5.1 vCPU-hours."]}}